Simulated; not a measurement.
{"formula": "Zr2SnP", "space_group": "R3m", "property": "Mössbauer parameters", "of": {"nucleus": "119Sn"}, "method": {"name": "r²SCAN", "program": "dft", "known_error": "In our tests its isomer shifts missed 27 measured ones by 0.12 mm/s on average, and its splittings were typically a quarter off, and too large for tin(II)."}, "notes": ["The parameters are for atoms at rest. Velocities are for the γ ray of 23.87 keV. The splitting has the sign of eQVzz, for the excited level's tabulated quadrupole moment Q of −132 mb (Stone, IAEA, INDC(NDS)-0833, 2021).", "The isomer shift is against CaSnO₃ or SnO₂, from the density at the nucleus by a straight line that is fitted to the measured shifts of 27 sites. How well it ranks similar crystals hasn't been tested.", "Spin–orbit coupling is left out, which can move the gradients at and beside Sn. In our tests it moved some heavy elements' by next to nothing, and Bi's in Bi₂Se₃ by over half."], "structure": {"cell": {"a": 3.626, "c": 22.366}, "sites": [["Zr", "3a", 0, 0, 0], ["Zr", "3a", 0, 0, 0.2013], ["Sn", "3a", 0, 0, 0.4326], ["P", "3a", 0, 0, 0.6009]], "relaxed_in": "r²SCAN", "starting_structure": "a calculated one from the Alexandria database"}, "values": {"sites": {"Sn": {"isomer_shift_mm_per_s": 2.04, "quadrupole_splitting_mm_per_s": 2.08, "Vzz_1e21_V_per_m2": -25.1, "asymmetry": 0, "Vzz_axis": "along c"}}}, "ground_state": {"method": "r²SCAN", "program": "dft", "energy_above_hull_meV_per_atom": 66, "magnetic_order": "none"}, "notes_on_the_results": {"notes": ["By Löwdin's projections, Sn's valence shell holds 1.46 s and 2.86 p electrons, of which the p orbital along the axis of Vzz holds 1.16 electrons, and the two across it 0.85 each on average. These counts move charge from anions to cations, so they compare only between sites with like neighbours, and to about 0.03 electron. In our tests such counts followed large changes of a gradient, but not always those of about 10%. In a few test crystals an s electron was worth about +3.6 mm/s of shift, and a p electron −0.4."]}, "run_times": {"this_property": ["r²SCAN single point with electric field gradients, 2 runs (4 atoms): 12 s (6,125 k-points) and 24 s (12,500 k-points) on 16 vCPUs (AMD EPYC).", "r²SCAN single point (4 atoms, 2,700 k-points): 33 s on 4 vCPUs (AMD EPYC).", "Together these used 12 vCPU-minutes."]}}